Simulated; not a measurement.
{"formula": "CeSBr3", "space_group": "C2/m", "property": "plasma frequency and Fermi velocity", "method": {"name": "r²SCAN+U (U = 1 eV on Ce)", "program": "The DFT code and BoltzTraP2 26.3.1", "known_error": "In our tests on 28 metals, its plasma frequencies missed the measured ones by 13% in the median and were mostly too high, most of all in the magnets Fe and FeSn, at 1.7 and 2.6 times the measured."}, "notes": ["BoltzTraP2 interpolated the bands from 511 irreducible k-points. The sums over the Fermi surface are at 300 K, without spin–orbit coupling. The plasma frequency is Drude's, unscreened. All electrons are taken to have one mean free path λ, which isn't calculated. Correlations that make electrons heavier are left out.", "These figures depend on the U, and this method can leave a real Mott insulator metallic.", "These are the figures of the magnetic order that is given, and can change much with that order.", "Where Ce's 4f states lie at the Fermi level, their correlation can make the real velocity and plasma frequency far lower.", "The remaining notes are on the crystal's structure and ground state.", "r²SCAN+U can choose the wrong magnetic order, or give one to a crystal that really has none."], "caution": "The crystal's structure or ground state is in some doubt; see the notes after the results.", "values": {"plasma_frequency_eV": 0.41, "rms_fermi_velocity_1e5_m_per_s": 0.46, "resistivity_times_mean_free_path_1e-16_ohm_m2": 144, "lowest_plasma_frequency_eV": 0.31, "highest_plasma_frequency_eV": 0.51, "resistivity_times_mean_free_path_along_best_axis_1e-16_ohm_m2": 97.7, "resistivity_times_mean_free_path_along_worst_axis_1e-16_ohm_m2": 212, "spin_polarisation_of_current_percent": 100}, "structure": {"cell": {"a": 11.255, "b": 9.029, "c": 7.348, "beta": 123.83}, "sites": [["Ce", "4i", 0.2314, 0, 0.0944], ["S", "4i", 0.452, 0, 0.5795], ["Br", "4i", 0.0528, 0, 0.2824], ["Br", "8j", 0.2105, 0.3099, 0.1835]], "relaxed_in": "r²SCAN+U (U = 1 eV on Ce)", "starting_structure": "a calculated one from the Alexandria database"}, "ground_state": {"method": "r²SCAN+U", "program": "dft", "energy_above_hull_meV_per_atom": 165, "magnetic_order": "ferromagnetic", "kind_of_order_is_decided_in_this_method": false}, "notes_on_the_results": {"notes": ["The plasma frequency is 0.51 eV at 3° from c, 0.37 along b and 0.31 at 3° from the normal to the bc plane, with a root mean square of 0.41.", "The resistivity times λ is 97.7 × 10⁻¹⁶ Ω m² at 2° from c, 169 along b and 212 at 2° from the normal to the bc plane, with a harmonic mean of 144.", "The mean plasma frequency is 0.41 eV for the majority spin and 0.00 eV for the minority spin, which add in squares. In these sums the two spins have 0.93 and 0.00 states per eV and atom. With one relaxation time, the current's spin polarisation is 100%, in favour of the majority spin.", "The remaining notes are on the crystal's structure and ground state.", "The magnetic order is undecided, since the lowest states are too close to rank with confidence.", "The crystal comes out as a metal with its U, which suits insulators: a U favours moments, and an order of charges or orbitals that would open a gap can be missed."]}, "run_times": {"this_property": ["r²SCAN+U single point with band energies, 5 runs (10 atoms, 384 k-points, spin-polarised): from 2.0 min (bands at 70 k-points) to 4.5 min (bands at 320 k-points) on 16 vCPUs (Intel Xeon), summing to 16 min.", "BoltzTraP2, band interpolation and Boltzmann transport, 3 runs (10 atoms, 4 bands): from 2 s (70 irreducible k-points) to 3 s (511 irreducible k-points) on 4 vCPUs (Intel Xeon), summing to 7 s.", "Together these used 4.4 vCPU-hours."]}}